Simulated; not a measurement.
{"series": "Decomposition of MCl3 in the gas", "what_changes": "the metal M", "about": "These values are gathered from the members' own records, and the series may have further members that aren't given here. A pair of members is compared in the methods that have both. The methods disagree on it if two put it in opposite orders, each by more than any stated margin, and it's otherwise too close to tell if one is within that margin. Signs are counted likewise. A percentage is null where the mean size is within the margin. Agreement between methods doesn't show that they're right.", "quantities": [{"quantity": "log10 of the forward rate per second of the first step of decomposition, or of a ceiling on it, at 300 °C", "methods_and_checks": ["Single points in Gaussian bases in the DFT code, on PBE0-D3(BJ) structures, for the single steps that a search with the learned potential OrbMol-v2 found likeliest. Saddles have transition-state theory's rates, and bonds that break without one a ceiling, from rejoining at every collision. The rates are for 10 Pa of the vapour in 100 Pa of N2, and are forward ones alone, so less is lost where the products rejoin. Surfaces, chains and routes of several steps aren't counted, and can be far faster. Against 5 measured rates of silanes' and aluminium alkyls' eliminations at high pressure, the rates were off by a mean factor of 18.1 in ωB97M-V, 19.8 in PBE0-D3(BJ) and 86.0 in r²SCAN-D4. As free-energy barriers, in ωB97M-V, 8 differences between them of over 0.2 eV (0.68 on average) were 29% off, and 100% had the right sign. So ωB97M-V missed our pass mark (tenfold, with differences under 50% off and 85% right in sign). No transition metal's rate was checked, nor the slowing at low pressure."], "members": [{"member": "AlCl3", "note": "In ωB97M-V at 300 °C the fastest is AlCl3 → AlCl2 + Cl, which has only a ceiling. Each channel is weighted by the share of the formula units that are in its reactant. Its own record has doubts.", "ωB97M-V": -30.4, "PBE0-D3(BJ)": -28.8, "r²SCAN-D4": -29.1, "ωB97M(2)": -29.6, "CCSD(T)": -29.6}, {"member": "ScCl3", "note": "In ωB97M-V at 300 °C the fastest is ScCl3 → ScCl2 + Cl, which has only a ceiling. The vapour is then mostly oligomers, whose own channels weren't calculated, so this is only the route through the few single molecules, and not the vapour's rate. Its own record has doubts.", "ωB97M-V": -33.1, "PBE0-D3(BJ)": -33.3, "r²SCAN-D4": -34.2, "ωB97M(2)": -33.9, "CCSD(T)": -34.7}, {"member": "TiCl3", "note": "In ωB97M-V at 300 °C the fastest is TiCl3 → TiCl2 + Cl, which has only a ceiling. It's for single molecules, with no oligomer counted.", "ωB97M-V": -24.8, "PBE0-D3(BJ)": -25.4, "r²SCAN-D4": -27.3, "ωB97M(2)": -25.4, "CCSD(T)": -25.8}, {"member": "ZrCl3", "note": "In ωB97M-V at 300 °C the fastest is ZrCl3 → ZrCl2 + Cl, which has only a ceiling. It's for single molecules, with no oligomer counted. Its own record has doubts.", "ωB97M-V": -32.4, "PBE0-D3(BJ)": -31.9, "r²SCAN-D4": -32.4, "ωB97M(2)": -32.2, "CCSD(T)": -32.1}, {"member": "NbCl3", "note": "In ωB97M-V at 300 °C the fastest is NbCl3 → NbCl2 + Cl, which has only a ceiling. It's for single molecules, with no oligomer counted.", "ωB97M-V": -24.3, "PBE0-D3(BJ)": -24.1, "r²SCAN-D4": -24.9, "ωB97M(2)": -23.8, "CCSD(T)": -23.3}, {"member": "MoCl3", "note": "In ωB97M-V at 300 °C the fastest is MoCl3 → MoCl2 + Cl, which has only a ceiling. It's for single molecules, with no oligomer counted.", "ωB97M-V": -21.2, "PBE0-D3(BJ)": -21.3, "r²SCAN-D4": -22.1, "ωB97M(2)": -21.5, "CCSD(T)": -20.7}, {"member": "RuCl3", "note": "In ωB97M-V at 300 °C the fastest is RuCl3 → RuCl2 + Cl, which has only a ceiling. It's for single molecules, with no oligomer counted. Its own record has doubts.", "ωB97M-V": -8.0, "PBE0-D3(BJ)": -9.2, "r²SCAN-D4": -12.0, "ωB97M(2)": -9.0, "CCSD(T)": -8.0}, {"member": "RhCl3", "note": "In ωB97M-V at 300 °C the fastest is RhCl3 → RhCl2 + Cl, which has only a ceiling. The vapour is then mostly oligomers, whose own channels weren't calculated, so this is only the route through the few single molecules, and not the vapour's rate. Its own record has doubts.", "ωB97M-V": -7.0, "PBE0-D3(BJ)": -7.2, "r²SCAN-D4": -9.7, "ωB97M(2)": -9.7, "CCSD(T)": -8.1}, {"member": "HfCl3", "note": "In ωB97M-V at 300 °C the fastest is HfCl3 → HfCl2 + Cl, which has only a ceiling. It's for single molecules, with no oligomer counted. Its own record has doubts.", "ωB97M-V": -30.4, "PBE0-D3(BJ)": -31.9, "r²SCAN-D4": -33.3, "ωB97M(2)": -31.1, "CCSD(T)": -30.2}, {"member": "TaCl3", "note": "In ωB97M-V at 300 °C the fastest is TaCl3 → TaCl2 + Cl, which has only a ceiling. It's for single molecules, with no oligomer counted. Its own record has doubts.", "ωB97M-V": -28.8, "PBE0-D3(BJ)": -27.2, "r²SCAN-D4": -28.5, "ωB97M(2)": -27.9, "CCSD(T)": -27.9}, {"member": "WCl3", "note": "In ωB97M-V at 300 °C the fastest is WCl3 → WCl2 + Cl, which has only a ceiling. It's for single molecules, with no oligomer counted. Its own record has doubts.", "ωB97M-V": -25.2, "PBE0-D3(BJ)": -25.0, "r²SCAN-D4": -25.7, "ωB97M(2)": -25.1, "CCSD(T)": -24.4}, {"member": "IrCl3", "note": "In ωB97M-V at 300 °C the fastest is IrCl3 → IrCl2 + Cl, which has only a ceiling. The vapour is then mostly oligomers, whose own channels weren't calculated, so this is only the route through the few single molecules, and not the vapour's rate. Its own record has doubts.", "ωB97M-V": -9.7, "PBE0-D3(BJ)": -12.3, "r²SCAN-D4": -14.4, "ωB97M(2)": -13.8, "CCSD(T)": -9.9}], "agreement": {"margin": 0.5, "all methods": {"on_each_member's_sign": {"agree": 12, "disagree": 0}, "on_each_pair's_order": {"agree": 61, "disagree": 2, "too_close_to_tell": 3}}, "PBE0-D3(BJ) against ωB97M-V": {"on_each_member's_sign": {"agree": 12, "disagree": 0}, "on_each_pair's_order": {"agree": 62, "disagree": 0, "too_close_to_tell": 4}, "mean_difference": -0.192, "mean_absolute_difference_as_percent_of_the_mean_size": 3.8, "mean_absolute_difference_in_changes_between_members_as_percent_of_their_mean_size": 12.8}, "r²SCAN-D4 against ωB97M-V": {"on_each_member's_sign": {"agree": 12, "disagree": 0}, "on_each_pair's_order": {"agree": 62, "disagree": 1, "too_close_to_tell": 3}, "mean_difference": -1.53, "mean_absolute_difference_as_percent_of_the_mean_size": 7.8, "mean_absolute_difference_in_changes_between_members_as_percent_of_their_mean_size": 19.9}, "ωB97M(2) against ωB97M-V": {"on_each_member's_sign": {"agree": 12, "disagree": 0}, "on_each_pair's_order": {"agree": 62, "disagree": 1, "too_close_to_tell": 3}, "mean_difference": -0.642, "mean_absolute_difference_as_percent_of_the_mean_size": 4.6, "mean_absolute_difference_in_changes_between_members_as_percent_of_their_mean_size": 14.7}, "CCSD(T) against ωB97M-V": {"on_each_member's_sign": {"agree": 12, "disagree": 0}, "on_each_pair's_order": {"agree": 62, "disagree": 0, "too_close_to_tell": 4}, "mean_difference": 0.05, "mean_absolute_difference_as_percent_of_the_mean_size": 3.1, "mean_absolute_difference_in_changes_between_members_as_percent_of_their_mean_size": 9.2}}}]}